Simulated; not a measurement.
{"formula": "Ag2Bi2PdO6", "space_group": "C2/m", "property": "elastic stiffness", "method": {"name": "r²SCAN, from the stresses under small strains with the atoms relaxed, at 0 K", "program": "dft", "known_error": "In our tests of r²SCAN on semiconductors and insulators without moments, the bulk modulus was typically 6% from the measured one (167 crystals), and the shear modulus 4%, mostly too high (57)."}, "notes": ["The values leave out spin–orbit coupling.", "The remaining notes are on the crystal's structure and ground state.", "r²SCAN puts Cu's and Ag's filled d levels too high, so such a compound's gap is typically 0.8 to 1.5 eV too narrow, and can close."], "caution": "Some of these results are doubtful; see the notes after them.", "structure": {"cell": {"a": 5.729, "b": 10.833, "c": 6.19, "beta": 94.27}, "sites": [["Ag", "4g", 0, 0.1335, 0], ["Bi", "4h", 0, 0.3434, 0.5], ["Pd", "2c", 0, 0, 0.5], ["O", "4i", 0.3211, 0, 0.6614], ["O", "8j", 0.1304, 0.136, 0.3197]], "relaxed_in": "r²SCAN", "starting_structure": "a calculated one from the Alexandria database"}, "values": {"bulk_modulus_GPa": null, "shear_modulus_GPa": null, "young_modulus_GPa": null, "poisson_ratio": null, "elastically_stable": null, "elastic_constants_GPa": null, "density_g_per_cm3": 7.25}, "ground_state": {"method": "r²SCAN", "program": "dft", "energy_above_hull_meV_per_atom": 140, "magnetic_order": "none"}, "notes_on_the_results": {"notes": ["A strain of about 1% moves atoms by up to 0.57 Å, and that cell ends about 58 meV per atom below the relaxed crystal. So the crystal is unstable, or only a small barrier keeps it from a lower structure, and there are no reliable elastic constants. Atoms of the site O2, counting that element's sites in the structure's order, move furthest, one of them roughly along [2−10], under the strain ε₅ = −1.5%, ε₆ = +1.5% (x along a and y in the plane of a and b).", "A linear fit to the stresses all the same gives, in GPa, C₁₁ = 144, C₁₂ = 58.0, C₁₃ = 68.7, C₂₂ = 72.3, C₂₃ = 27.0, C₃₃ = 145, C₄₄ = 68.6, C₅₅ = 8.6, C₆₆ = −48.1, C₁₅ = 6.3, C₂₅ = −0.3, C₃₅ = 20.9, C₄₆ = −11.5 (atoms relaxed under strains of about 1%, x along a and y in the plane of a and b). By those the crystal would be mechanically unstable, but such a fit can't show that it is. These numbers may be far off, and don't count as results.", "That fit includes the lower structure's stress, so its numbers aren't this crystal's."]}, "run_times": {"this_property": ["r²SCAN relaxation in a fixed cell for the elastic constants, 8 runs (11 atoms, 300 k-points): from 21 s (4 steps) to 75 s (11 steps) on 16 vCPUs (AMD EPYC), summing to 6.1 min."]}}